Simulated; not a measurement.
{"formula": "Ca3UP4", "space_group": "P2/c", "property": "Bader charges", "method": {"name": "r²SCAN, with Bader's analysis of the density", "program": "our DFT code", "known_error": "In our tests on over 100 crystals, our DFT code's and VASP's mean charges of an element differed by 0.01 e in the median, and by about 0.3 e at most, in perchlorates, where our DFT code's match a calculation with all the electrons."}, "notes": ["Sites are numbered by element in the order of the structure's list, and are given only where an element's atoms differ by 0.05 e or more.", "A Bader charge is not an oxidation state: in a salt it's usually smaller, and in an alloy it also counts how the atoms share the space.", "Our own script averages the atoms' charges, and gives any maximum of the density on a bond between two like atoms of a non-metal or metalloid to those atoms.", "The values leave out spin–orbit coupling.", "The remaining notes are on the crystal's structure and ground state.", "With spin–orbit coupling a gap in r²SCAN is usually too narrow, so it needn't be nearer the real one than the gap without."], "values": {"mean_charges_e": {"Ca": 1.45, "U": 1.82, "P": -1.54}, "charges_of_unlike_sites_e": {"P1": -1.63, "P2": -1.45}, "mean_basin_volumes_Å3": {"Ca": 13.9, "U": 19.3, "P": 32.5}}, "structure": {"cell": {"a": 7.043, "b": 8.164, "c": 7.063, "beta": 109.92}, "sites": [["Ca", "2e", 0, 0.1189, 0.25], ["Ca", "2e", 0, 0.6266, 0.25], ["Ca", "2f", 0.5, 0.8773, 0.25], ["U", "2f", 0.5, 0.3685, 0.25], ["P", "4g", 0.2619, 0.144, 0.0206], ["P", "4g", 0.2832, 0.3928, 0.4982]], "relaxed_in": "r²SCAN", "starting_structure": "a calculated one from the Alexandria database"}, "ground_state": {"method": "r²SCAN", "program": "our DFT code", "energy_above_hull_meV_per_atom": 57, "magnetic_order": "none"}, "notes_on_the_results": {"notes": ["The remaining notes are on the crystal's structure and ground state.", "At its size, the gap in r²SCAN is typically 20 to 40% too narrow, by our tests, and can be under half the real one."]}, "run_times": {"this_property": ["Our DFT code, r²SCAN single point with Bader charges (16 atoms, 120 k-points): 15 s on 16 vCPUs (AMD EPYC)."]}}